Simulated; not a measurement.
{"formula": "CaMg5Sb4", "space_group": "P-3m1", "property": "infrared spectrum", "method": {"name": "r²SCAN+rVV10, from the harmonic vibrations at Γ and the Born charges, with the response to a field in r²SCAN", "program": "dft", "known_error": "In our tests of r²SCAN on 200 measured infrared and Raman lines of 41 crystals, half of the frequencies were within 1.6% and nine in ten within 7%, soft ones worst, but no intensity was compared with a measurement."}, "notes": ["By symmetry, the optical modes are 4A1g + 4Eg, seen in Raman spectra alone; and 5A2u + 5Eu, seen in infrared spectra alone.", "Only a few kinds of bond are examined in naming a mode's motion, so it may also stretch others.", "The lines are at their harmonic, transverse frequencies. Stability away from Γ wasn't calculated. Intensities are areas, averaged over directions and for a mole of the formula as it's written. A relative one has the largest as 100, and is null where symmetry forbids the line. Brackets give the direction of the field that is absorbed. Only the main shares of the kinetic energy are given.", "The values leave out spin–orbit coupling.", "The remaining notes are on the crystal's structure and ground state.", "Without spin–orbit coupling, a narrow gap in r²SCAN+rVV10 of a compound of Sb, Te, Hg or Tl can be too wide as well as too narrow.", "With spin–orbit coupling a gap in r²SCAN+rVV10 is usually too narrow, so it needn't be nearer the real one than the gap without."], "caution": "Some of these results are doubtful; see the notes after them.", "structure": {"cell": {"a": 4.599, "c": 14.75}, "sites": [["Ca", "1a", 0, 0, 0], ["Mg", "1b", 0, 0, 0.5], ["Mg", "2d", "1/3", "2/3", 0.1907], ["Mg", "2d", "1/3", "2/3", 0.6769], ["Sb", "2d", "1/3", "2/3", 0.3889], ["Sb", "2d", "1/3", "2/3", 0.874]], "relaxed_in": "r²SCAN+rVV10", "starting_structure": "a calculated one, made by putting other elements into a structure from the Materials Project or the Crystallography Open Database and relaxing it with the learned potential PET-OMat"}, "values": {"infrared_active_lines": 10, "strongest_line_cm-1": 229, "its_intensity_km_per_mol": 1453, "total_intensity_km_per_mol": 3977, "highest_polar_longitudinal_frequency_cm-1": 268, "lines": [{"frequency_cm-1": 46, "symmetry": "Eg", "relative_intensity": null, "raman_active": true, "kinetic_energy": "Sb 85%, Mg 15%"}, {"frequency_cm-1": 55, "symmetry": "Eu (⊥ c)", "relative_intensity": 2, "raman_active": false, "kinetic_energy": "Sb 70%, Mg 22%"}, {"frequency_cm-1": 80, "symmetry": "Eg", "relative_intensity": null, "raman_active": true, "kinetic_energy": "Sb 90%"}, {"frequency_cm-1": 81, "symmetry": "A1g", "relative_intensity": null, "raman_active": true, "kinetic_energy": "Sb 86%"}, {"frequency_cm-1": 102, "symmetry": "A2u (∥ c)", "relative_intensity": 0, "raman_active": false, "kinetic_energy": "Sb 90%"}, {"frequency_cm-1": 121, "symmetry": "Eu (⊥ c)", "relative_intensity": 65, "raman_active": false, "kinetic_energy": "Mg 83%, Sb 16%", "motion": "stretches Mg–Sb"}, {"frequency_cm-1": 123, "symmetry": "A1g", "relative_intensity": null, "raman_active": true, "kinetic_energy": "Sb 99%"}, {"frequency_cm-1": 147, "symmetry": "Eu (⊥ c)", "relative_intensity": 13, "raman_active": false, "kinetic_energy": "Ca 84%"}, {"frequency_cm-1": 157, "symmetry": "A2u (∥ c)", "relative_intensity": 82, "raman_active": false, "kinetic_energy": "Mg 49%, Ca 29%, Sb 22%", "motion": "stretches Mg–Sb"}, {"frequency_cm-1": 196, "symmetry": "A2u (∥ c)", "relative_intensity": 0, "raman_active": false, "kinetic_energy": "Mg 61%, Ca 33%"}, {"frequency_cm-1": 222, "symmetry": "A1g", "relative_intensity": null, "raman_active": true, "kinetic_energy": "Mg 99%", "motion": "stretches Mg–Sb"}, {"frequency_cm-1": 228, "symmetry": "Eg", "relative_intensity": null, "raman_active": true, "kinetic_energy": "Mg 85%", "motion": "stretches Mg–Sb"}, {"frequency_cm-1": 229, "symmetry": "Eu (⊥ c)", "relative_intensity": 100, "raman_active": false, "kinetic_energy": "Mg 84%, Sb 16%", "motion": "stretches Mg–Sb"}, {"frequency_cm-1": 235, "symmetry": "A2u (∥ c)", "relative_intensity": 0, "raman_active": false, "kinetic_energy": "Mg 81%, Ca 15%", "motion": "stretches Mg–Sb"}, {"frequency_cm-1": 249, "symmetry": "Eg", "relative_intensity": null, "raman_active": true, "kinetic_energy": "Mg 89%", "motion": "stretches Mg–Sb"}, {"frequency_cm-1": 249, "symmetry": "Eu (⊥ c)", "relative_intensity": 5, "raman_active": false, "kinetic_energy": "Mg 90%", "motion": "stretches Mg–Sb"}, {"frequency_cm-1": 252, "symmetry": "A2u (∥ c)", "relative_intensity": 7, "raman_active": false, "kinetic_energy": "Mg 87%", "motion": "stretches Mg–Sb"}, {"frequency_cm-1": 256, "symmetry": "A1g", "relative_intensity": null, "raman_active": true, "kinetic_energy": "Mg 86%", "motion": "stretches Mg–Sb"}]}, "ground_state": {"method": "r²SCAN+rVV10", "program": "dft", "energy_above_hull_meV_per_atom": 5, "magnetic_order": "none"}, "notes_on_the_results": {"notes": ["The second strongest line, at 157 cm⁻¹, is 82% as strong as the strongest, so a small error could make them change places.", "The Born charges, as means over directions and each element's atoms, are 2.56 for Ca, 2.00 for Mg and −3.14 for Sb. A line's dipole needn't follow from the mean Born charges, since their principal values run from 1.66 to 3.04 for Mg."]}, "run_times": {"this_property": ["r²SCAN+rVV10 finite-difference Γ-point phonons with their ground state (10 atoms, 72 k-points): 35 s on 16 vCPUs (AMD EPYC).", "r²SCAN DFPT permittivity and Born charges with their ground state (10 atoms, 72 k-points, 243-point k-mesh for the density and further k-points of its own for the field's response): 49 s on 16 vCPUs (AMD EPYC).", "Together these used 22 vCPU-minutes."]}}